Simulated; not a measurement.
{"formula": "La2Ti3O9", "space_group": "P-1", "property": "infrared spectrum", "method": {"name": "r²SCAN, from the harmonic vibrations at Γ and the Born charges", "program": "dft", "known_error": "In our tests of r²SCAN on 200 measured infrared and Raman lines of 41 crystals, half of the frequencies were within 1.6% and nine in ten within 7%, soft ones worst, but no intensity was compared with a measurement."}, "notes": ["By symmetry, the optical modes are 42Ag, seen in Raman spectra alone; and 39Au, seen in infrared spectra alone.", "Only a few kinds of bond are examined in naming a mode's motion, so it may also stretch others.", "The lines are at their harmonic, transverse frequencies. Stability away from Γ wasn't calculated. Intensities are areas, averaged over directions and for a mole of the formula as it's written. A relative one has the largest as 100, and is null where symmetry forbids the line. Only the main shares of the kinetic energy are given.", "The remaining notes are on the crystal's structure and ground state.", "In a wide-gap oxide of Ti, V, Nb, Ta, Mo or W, the gap in r²SCAN is typically 0 to 15% below the measured edge of absorption, by our tests."], "caution": "Some of these results are doubtful; see the notes after them.", "values": {"infrared_active_lines": 39, "strongest_line_cm-1": 581, "its_intensity_km_per_mol": 2288, "total_intensity_km_per_mol": 17786, "highest_polar_longitudinal_frequency_cm-1": 871, "lines": [{"frequency_cm-1": 55, "symmetry": "Ag", "relative_intensity": null, "raman_active": true, "kinetic_energy": "La 83%"}, {"frequency_cm-1": 60, "symmetry": "Au", "relative_intensity": 3, "raman_active": false, "kinetic_energy": "La 72%, O 20%"}, {"frequency_cm-1": 72, "symmetry": "Au", "relative_intensity": 7, "raman_active": false, "kinetic_energy": "O 55%, La 34%"}, {"frequency_cm-1": 75, "symmetry": "Ag", "relative_intensity": null, "raman_active": true, "kinetic_energy": "O 67%, La 30%"}, {"frequency_cm-1": 85, "symmetry": "Ag", "relative_intensity": null, "raman_active": true, "kinetic_energy": "La 66%, O 28%"}, {"frequency_cm-1": 87, "symmetry": "Ag", "relative_intensity": null, "raman_active": true, "kinetic_energy": "La 72%, Ti 15%"}, {"frequency_cm-1": 96, "symmetry": "Au", "relative_intensity": 12, "raman_active": false, "kinetic_energy": "La 44%, O 40%, Ti 16%"}, {"frequency_cm-1": 101, "symmetry": "Ag", "relative_intensity": null, "raman_active": true, "kinetic_energy": "O 59%, Ti 22%, La 19%"}, {"frequency_cm-1": 108, "symmetry": "Au", "relative_intensity": 3, "raman_active": false, "kinetic_energy": "La 85%"}, {"frequency_cm-1": 108, "symmetry": "Ag", "relative_intensity": null, "raman_active": true, "kinetic_energy": "La 43%, O 36%, Ti 21%"}, {"frequency_cm-1": 115, "symmetry": "Au", "relative_intensity": 1, "raman_active": false, "kinetic_energy": "La 41%, Ti 37%, O 22%"}, {"frequency_cm-1": 118, "symmetry": "Ag", "relative_intensity": null, "raman_active": true, "kinetic_energy": "La 61%, O 23%, Ti 16%"}, {"frequency_cm-1": 127, "symmetry": "Au", "relative_intensity": 16, "raman_active": false, "kinetic_energy": "Ti 39%, O 31%, La 30%"}, {"frequency_cm-1": 134, "symmetry": "Au", "relative_intensity": 12, "raman_active": false, "kinetic_energy": "O 57%, La 24%, Ti 19%"}, {"frequency_cm-1": 140, "symmetry": "Ag", "relative_intensity": null, "raman_active": true, "kinetic_energy": "La 72%, O 15%"}, {"frequency_cm-1": 140, "symmetry": "Au", "relative_intensity": 0, "raman_active": false, "kinetic_energy": "Ti 36%, O 33%, La 31%"}, {"frequency_cm-1": 150, "symmetry": "Ag", "relative_intensity": null, "raman_active": true, "kinetic_energy": "Ti 53%, La 28%, O 19%"}, {"frequency_cm-1": 159, "symmetry": "Ag", "relative_intensity": null, "raman_active": true, "kinetic_energy": "La 59%, Ti 23%, O 18%"}, {"frequency_cm-1": 171, "symmetry": "Au", "relative_intensity": 12, "raman_active": false, "kinetic_energy": "O 58%, La 22%, Ti 19%"}, {"frequency_cm-1": 178, "symmetry": "Au", "relative_intensity": 25, "raman_active": false, "kinetic_energy": "O 61%, Ti 25%"}, {"frequency_cm-1": 178, "symmetry": "Ag", "relative_intensity": null, "raman_active": true, "kinetic_energy": "O 76%"}, {"frequency_cm-1": 190, "symmetry": "Ag", "relative_intensity": null, "raman_active": true, "kinetic_energy": "O 56%, Ti 31%"}, {"frequency_cm-1": 191, "symmetry": "Au", "relative_intensity": 25, "raman_active": false, "kinetic_energy": "O 47%, Ti 44%"}, {"frequency_cm-1": 193, "symmetry": "Au", "relative_intensity": 17, "raman_active": false, "kinetic_energy": "O 83%"}, {"frequency_cm-1": 204, "symmetry": "Ag", "relative_intensity": null, "raman_active": true, "kinetic_energy": "O 61%, Ti 34%"}, {"frequency_cm-1": 205, "symmetry": "Au", "relative_intensity": 5, "raman_active": false, "kinetic_energy": "O 61%, Ti 30%"}, {"frequency_cm-1": 211, "symmetry": "Ag", "relative_intensity": null, "raman_active": true, "kinetic_energy": "O 70%, Ti 21%"}, {"frequency_cm-1": 226, "symmetry": "Ag", "relative_intensity": null, "raman_active": true, "kinetic_energy": "O 64%, Ti 29%"}, {"frequency_cm-1": 232, "symmetry": "Au", "relative_intensity": 4, "raman_active": false, "kinetic_energy": "O 88%"}, {"frequency_cm-1": 235, "symmetry": "Au", "relative_intensity": 3, "raman_active": false, "kinetic_energy": "O 60%, Ti 32%"}, {"frequency_cm-1": 241, "symmetry": "Ag", "relative_intensity": null, "raman_active": true, "kinetic_energy": "O 50%, Ti 48%"}, {"frequency_cm-1": 248, "symmetry": "Au", "relative_intensity": 7, "raman_active": false, "kinetic_energy": "O 85%"}, {"frequency_cm-1": 268, "symmetry": "Ag", "relative_intensity": null, "raman_active": true, "kinetic_energy": "O 56%, Ti 43%"}, {"frequency_cm-1": 277, "symmetry": "Au", "relative_intensity": 10, "raman_active": false, "kinetic_energy": "O 65%, Ti 33%"}, {"frequency_cm-1": 277, "symmetry": "Ag", "relative_intensity": null, "raman_active": true, "kinetic_energy": "O 62%, Ti 34%"}, {"frequency_cm-1": 290, "symmetry": "Ag", "relative_intensity": null, "raman_active": true, "kinetic_energy": "O 78%, Ti 21%"}, {"frequency_cm-1": 296, "symmetry": "Au", "relative_intensity": 3, "raman_active": false, "kinetic_energy": "O 90%"}, {"frequency_cm-1": 304, "symmetry": "Ag", "relative_intensity": null, "raman_active": true, "kinetic_energy": "O 71%, Ti 27%"}, {"frequency_cm-1": 308, "symmetry": "Ag", "relative_intensity": null, "raman_active": true, "kinetic_energy": "O 69%, Ti 31%"}, {"frequency_cm-1": 313, "symmetry": "Au", "relative_intensity": 3, "raman_active": false, "kinetic_energy": "O 79%, Ti 20%"}, {"frequency_cm-1": 319, "symmetry": "Ag", "relative_intensity": null, "raman_active": true, "kinetic_energy": "O 75%, Ti 21%"}, {"frequency_cm-1": 327, "symmetry": "Ag", "relative_intensity": null, "raman_active": true, "kinetic_energy": "O 89%"}, {"frequency_cm-1": 342, "symmetry": "Au", "relative_intensity": 12, "raman_active": false, "kinetic_energy": "O 84%"}, {"frequency_cm-1": 350, "symmetry": "Au", "relative_intensity": 38, "raman_active": false, "kinetic_energy": "O 86%", "motion": "stretches Ti–O"}, {"frequency_cm-1": 354, "symmetry": "Ag", "relative_intensity": null, "raman_active": true, "kinetic_energy": "O 90%"}, {"frequency_cm-1": 366, "symmetry": "Au", "relative_intensity": 0, "raman_active": false, "kinetic_energy": "O 67%, Ti 31%"}, {"frequency_cm-1": 373, "symmetry": "Au", "relative_intensity": 21, "raman_active": false, "kinetic_energy": "O 76%, Ti 23%"}, {"frequency_cm-1": 381, "symmetry": "Ag", "relative_intensity": null, "raman_active": true, "kinetic_energy": "O 65%, Ti 35%"}, {"frequency_cm-1": 389, "symmetry": "Au", "relative_intensity": 55, "raman_active": false, "kinetic_energy": "O 81%, Ti 17%"}, {"frequency_cm-1": 398, "symmetry": "Ag", "relative_intensity": null, "raman_active": true, "kinetic_energy": "O 83%, Ti 16%"}, {"frequency_cm-1": 398, "symmetry": "Au", "relative_intensity": 38, "raman_active": false, "kinetic_energy": "O 66%, Ti 33%"}, {"frequency_cm-1": 414, "symmetry": "Au", "relative_intensity": 4, "raman_active": false, "kinetic_energy": "O 84%"}, {"frequency_cm-1": 423, "symmetry": "Au", "relative_intensity": 36, "raman_active": false, "kinetic_energy": "O 77%, Ti 22%"}, {"frequency_cm-1": 424, "symmetry": "Ag", "relative_intensity": null, "raman_active": true, "kinetic_energy": "O 86%", "motion": "stretches Ti–O"}, {"frequency_cm-1": 441, "symmetry": "Ag", "relative_intensity": null, "raman_active": true, "kinetic_energy": "O 84%"}, {"frequency_cm-1": 459, "symmetry": "Ag", "relative_intensity": null, "raman_active": true, "kinetic_energy": "O 88%", "motion": "stretches Ti–O"}, {"frequency_cm-1": 464, "symmetry": "Au", "relative_intensity": 2, "raman_active": false, "kinetic_energy": "O 85%, Ti 15%", "motion": "stretches Ti–O"}, {"frequency_cm-1": 473, "symmetry": "Ag", "relative_intensity": null, "raman_active": true, "kinetic_energy": "O 98%", "motion": "stretches Ti–O"}, {"frequency_cm-1": 489, "symmetry": "Au", "relative_intensity": 12, "raman_active": false, "kinetic_energy": "O 77%, Ti 22%", "motion": "stretches Ti–O"}, {"frequency_cm-1": 490, "symmetry": "Ag", "relative_intensity": null, "raman_active": true, "kinetic_energy": "O 92%", "motion": "stretches Ti–O"}, {"frequency_cm-1": 494, "symmetry": "Ag", "relative_intensity": null, "raman_active": true, "kinetic_energy": "O 74%, Ti 26%", "motion": "stretches Ti–O"}, {"frequency_cm-1": 498, "symmetry": "Ag", "relative_intensity": null, "raman_active": true, "kinetic_energy": "Ti 58%, O 41%", "motion": "stretches Ti–O"}, {"frequency_cm-1": 514, "symmetry": "Au", "relative_intensity": 71, "raman_active": false, "kinetic_energy": "O 80%, Ti 20%", "motion": "stretches Ti–O"}, {"frequency_cm-1": 537, "symmetry": "Au", "relative_intensity": 86, "raman_active": false, "kinetic_energy": "O 70%, Ti 30%", "motion": "stretches Ti–O"}, {"frequency_cm-1": 547, "symmetry": "Ag", "relative_intensity": null, "raman_active": true, "kinetic_energy": "O 79%, Ti 21%", "motion": "stretches Ti–O"}, {"frequency_cm-1": 562, "symmetry": "Ag", "relative_intensity": null, "raman_active": true, "kinetic_energy": "O 88%", "motion": "stretches Ti–O"}, {"frequency_cm-1": 573, "symmetry": "Au", "relative_intensity": 17, "raman_active": false, "kinetic_energy": "O 80%, Ti 20%", "motion": "stretches Ti–O"}, {"frequency_cm-1": 581, "symmetry": "Au", "relative_intensity": 100, "raman_active": false, "kinetic_energy": "O 71%, Ti 28%", "motion": "stretches Ti–O"}, {"frequency_cm-1": 611, "symmetry": "Ag", "relative_intensity": null, "raman_active": true, "kinetic_energy": "O 85%", "motion": "stretches Ti–O"}, {"frequency_cm-1": 624, "symmetry": "Au", "relative_intensity": 12, "raman_active": false, "kinetic_energy": "O 67%, Ti 33%", "motion": "stretches Ti–O"}, {"frequency_cm-1": 650, "symmetry": "Ag", "relative_intensity": null, "raman_active": true, "kinetic_energy": "O 72%, Ti 28%", "motion": "stretches Ti–O"}, {"frequency_cm-1": 671, "symmetry": "Ag", "relative_intensity": null, "raman_active": true, "kinetic_energy": "O 71%, Ti 29%", "motion": "stretches Ti–O"}, {"frequency_cm-1": 688, "symmetry": "Au", "relative_intensity": 48, "raman_active": false, "kinetic_energy": "O 80%, Ti 20%", "motion": "stretches Ti–O"}, {"frequency_cm-1": 715, "symmetry": "Au", "relative_intensity": 4, "raman_active": false, "kinetic_energy": "O 96%", "motion": "stretches Ti–O"}, {"frequency_cm-1": 741, "symmetry": "Ag", "relative_intensity": null, "raman_active": true, "kinetic_energy": "O 71%, Ti 29%", "motion": "stretches Ti–O"}, {"frequency_cm-1": 751, "symmetry": "Au", "relative_intensity": 12, "raman_active": false, "kinetic_energy": "O 88%", "motion": "stretches Ti–O"}, {"frequency_cm-1": 756, "symmetry": "Ag", "relative_intensity": null, "raman_active": true, "kinetic_energy": "O 85%", "motion": "stretches Ti–O"}, {"frequency_cm-1": 792, "symmetry": "Au", "relative_intensity": 40, "raman_active": false, "kinetic_energy": "O 69%, Ti 31%", "motion": "stretches Ti–O"}, {"frequency_cm-1": 815, "symmetry": "Ag", "relative_intensity": null, "raman_active": true, "kinetic_energy": "O 82%, Ti 18%", "motion": "stretches Ti–O"}, {"frequency_cm-1": 826, "symmetry": "Ag", "relative_intensity": null, "raman_active": true, "kinetic_energy": "O 98%", "motion": "stretches Ti–O"}, {"frequency_cm-1": 840, "symmetry": "Au", "relative_intensity": 4, "raman_active": false, "kinetic_energy": "O 91%", "motion": "stretches Ti–O"}]}, "structure": {"cell": {"a": 5.839, "b": 7.977, "c": 8.858, "alpha": 108.43, "beta": 107.52, "gamma": 90.92}, "sites": [["La", "2i", 0.1206, 0.1924, 0.2147], ["La", "2i", 0.1937, 0.8171, 0.4193], ["Ti", "2i", 0.2378, 0.5218, 0.0058], ["Ti", "2i", 0.343, 0.4946, 0.6566], ["Ti", "2i", 0.424, 0.078, 0.8505], ["O", "2i", 0.005, 0.6703, 0.0555], ["O", "2i", 0.1191, 0.0055, 0.6908], ["O", "2i", 0.1572, 0.5655, 0.7953], ["O", "2i", 0.1448, 0.3072, 0.4988], ["O", "2i", 0.286, 0.9958, 0.0018], ["O", "2i", 0.3457, 0.5408, 0.2395], ["O", "2i", 0.4222, 0.6771, 0.6017], ["O", "2i", 0.4217, 0.9757, 0.3115], ["O", "2i", 0.4449, 0.3241, 0.9324]], "relaxed_in": "r²SCAN", "starting_structure": "a calculated one from the Materials Project"}, "ground_state": {"method": "r²SCAN", "program": "dft", "energy_above_hull_meV_per_atom": 46, "magnetic_order": "none"}, "notes_on_the_results": {"notes": ["The second strongest line, at 537 cm⁻¹, is 86% as strong as the strongest, so a small error could make them change places.", "The Born charges, as means over directions and each element's atoms, are 4.49 for La, 4.69 for Ti and −2.56 for O. A line's dipole needn't follow from the mean Born charges, since their principal values run from 3.45 to 6.34 for Ti and from −4.32 to −1.05 for O.", "The remaining notes are on the crystal's structure and ground state.", "Another structure of this formula, one from the Materials Project in space group C2, lies 16 meV per atom below the crystal."]}, "run_times": {"this_property": ["r²SCAN DFPT Γ-point phonons, permittivity and Born charges with their ground state (28 atoms, 36 k-points, further k-points of its own for the field's response): 4.2 min on 16 vCPUs (Intel Xeon)."]}}